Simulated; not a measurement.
{"formula": "Sc3ZrSi8", "space_group": "Pmm2", "property": "plasma frequency and Fermi velocity", "method": {"name": "r²SCAN", "program": "The DFT code and BoltzTraP2 26.3.1", "known_error": "In our tests on 28 metals, its plasma frequencies missed the measured ones by 13% in the median and were mostly too high, most of all in the magnets Fe and FeSn, at 1.7 and 2.6 times the measured."}, "notes": ["BoltzTraP2 interpolated the bands from 1235 irreducible k-points. The sums over the Fermi surface are at 300 K, without spin–orbit coupling. The plasma frequency is Drude's, unscreened. All electrons are taken to have one mean free path λ, which isn't calculated. Correlations that make electrons heavier are left out."], "structure": {"cell": {"a": 3.667, "b": 3.721, "c": 14.773}, "sites": [["Sc", "1a", 0, 0, 0], ["Sc", "1b", 0, 0.5, 0.5008], ["Sc", "1c", 0.5, 0, 0.2081], ["Zr", "1d", 0.5, 0.5, 0.7081], ["Si", "1a", 0, 0, 0.3541], ["Si", "1a", 0, 0, 0.653], ["Si", "1b", 0, 0.5, 0.1543], ["Si", "1b", 0, 0.5, 0.8543], ["Si", "1c", 0.5, 0, 0.5502], ["Si", "1c", 0.5, 0, 0.8535], ["Si", "1d", 0.5, 0.5, 0.0547], ["Si", "1d", 0.5, 0.5, 0.3544]], "relaxed_in": "r²SCAN", "starting_structure": "a calculated one, made by putting other elements into a structure from the Materials Project or the Crystallography Open Database and relaxing it with the learned potential PET-OMat"}, "values": {"plasma_frequency_eV": 4.48, "rms_fermi_velocity_1e5_m_per_s": 6.56, "resistivity_times_mean_free_path_1e-16_ohm_m2": 17.1, "lowest_plasma_frequency_eV": 2.57, "highest_plasma_frequency_eV": 5.29, "resistivity_times_mean_free_path_along_best_axis_1e-16_ohm_m2": 12.5, "resistivity_times_mean_free_path_along_worst_axis_1e-16_ohm_m2": 41.9}, "ground_state": {"method": "r²SCAN", "program": "dft", "energy_above_hull_meV_per_atom": 49, "magnetic_order": "none"}, "notes_on_the_results": {"notes": ["The plasma frequency is 5.29 eV along a, 5.06 along b and 2.57 along c, with a root mean square of 4.48. On their own k-mesh, these sums have 0.30 states per eV and atom at the Fermi level.", "The resistivity times λ is 12.5 × 10⁻¹⁶ Ω m² along a, 13.9 along b and 41.9 along c, with a harmonic mean of 17.1."]}, "run_times": {"this_property": ["r²SCAN single point with band energies, 7 runs (12 atoms, 224 k-points): from 9 s (bands at 88 k-points) to 38 s (bands at 1,235 k-points) on 16 vCPUs (AMD EPYC), summing to 2.2 min.", "BoltzTraP2, band interpolation and Boltzmann transport, 4 runs (12 atoms, 6 bands): from 5 s (88 irreducible k-points) to 11 s (1,235 irreducible k-points) on 4 vCPUs (AMD EPYC), summing to 30 s.", "Together these used 37 vCPU-minutes."]}}